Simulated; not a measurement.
{"formula": "Ba2In2Se5", "space_group": "Pbca", "property": "relaxed structure and ground state", "method": {"name": "optB86b-vdW", "program": "VASP 6.6.1", "in_general": "The crystal is relaxed with density functional theory in VASP, a plane-wave PAW code, using optB86b-vdW, a nonlocal van der Waals functional, with spin. DFT starts from a learned potential's guess (PET-MAD or PET-OMat) where that lies near the starting structure, and from the starting structure too where the guess goes far. A few collinear magnetic orders are tried wherever a moment survives, and the relaxation keeps the starting symmetry unless such an order lowers it. All this is at 0 K, for perfectly ordered crystals, without zero-point energy, spin–orbit coupling or a Hubbard U. VASP gives the energies, forces and stresses, and our own optimiser moves the atoms and the cell, with the stress corrected for the finite cutoff."}, "structure": {"cell": {"a": 12.272, "b": 13.653, "c": 13.165}, "sites": [["Ba", "8c", 0.0057, 0.191, 0.0319], ["Ba", "8c", 0.2493, 0.6894, 0.7458], ["In", "8c", 0.0605, 0.5527, 0.191], ["In", "8c", 0.2308, 0.028, 0.4654], ["Se", "8c", 0.0017, 0.7301, 0.215], ["Se", "8c", 0.0683, 0.5758, 0.8958], ["Se", "8c", 0.0863, 0.0265, 0.8748], ["Se", "8c", 0.2293, 0.0437, 0.1484], ["Se", "8c", 0.2432, 0.2149, 0.4889]], "relaxed_in": "optB86b-vdW", "starting_structure": "a measured one from the Crystallography Open Database", "before_relaxation": {"space_group": "Pbca", "cell": {"a": 12.225, "b": 13.657, "c": 13.182}, "sites": [["Ba", "8c", 0.0049, 0.1926, 0.0299], ["Ba", "8c", 0.2496, 0.6904, 0.744], ["In", "8c", 0.0602, 0.5511, 0.1957], ["In", "8c", 0.2281, 0.0267, 0.4651], ["Se", "8c", 0.0022, 0.7264, 0.2174], ["Se", "8c", 0.0675, 0.5734, 0.8928], ["Se", "8c", 0.0906, 0.0261, 0.876], ["Se", "8c", 0.2334, 0.0431, 0.1449], ["Se", "8c", 0.2403, 0.2113, 0.4874]]}}, "values": {"volume_Å3_per_atom": 30.64, "density_g_per_cm3": 5.42, "formation_energy_eV_per_atom": -1.298, "band_gap_eV": 1.33, "least_direct_gap_eV": 1.33, "magnetic_order": "none"}, "measured": ["Measured at an unlisted temperature: a = 12.225 Å, b = 13.657 Å and c = 13.182 Å (Eisenmann and Hofmann, Zeitschrift für anorganische und allgemeine Chemie 580, 151, 1990; COD 1539701). The relaxed volume is 0.2% larger. In the measured cell, the relaxed fractional coordinates put every atom within 0.07 Å of its measured place."], "notes_on_the_results": {"notes": ["Relaxed Ba₂In₂Se₅: space group Pbca, 72 atoms in the primitive cell, 30.64 Å³ per atom, 5.42 g/cm³", "Neighbours: Ba1 has 8 Se at 3.21 to 3.73 Å. Ba2 has 8 Se at 3.26 to 3.87 Å [1 more Se at 4.60 Å]. In1 and In2 have 4 Se at 2.55 to 2.67 Å [InSe₄, with angles of 93 to 129°]. Se1 and Se5 have 1 In at 2.55 to 2.57 Å and 4 Ba at 3.24 to 3.46 Å. Se2 has 2 In at 2.61 and 2.62 Å (104° apart) and 2 Ba at 3.35 and 3.44 Å. Se3 has 2 In at 2.65 and 2.67 Å (113° apart) and 3 Ba (1 at 3.21, 1 at 3.41 and 1 at 3.45 Å). Se4 has 2 In at 2.64 and 2.65 Å (92° apart) and 3 Ba (1 at 3.44, 1 at 3.73 and 1 at 3.87 Å). The shortest In–In distance is 3.79 Å.", "Formation energy: −1.298 eV per atom, from bcc Ba (space group Im-3m), tetragonal In (space group I4/mmm) and trigonal Se (space group P3_121).", "Magnetism: no moments survive from a start with parallel spins.", "Band gap (optB86b-vdW): 1.33 eV, direct, at Γ."]}, "run_times": {"this_calculation": ["The learned potential PET-MAD, first guess at the structure, which DFT may not use (72 atoms): 16 s on 4 vCPUs (Intel Xeon).", "VASP, optB86b-vdW single point, 2 runs (72 atoms): 32 min (2 k-points, spin-polarised, light settings) and 41 min (3×3×3 k-mesh) on 32 vCPUs (AMD EPYC).", "The learned potential PET-OMat, finite-difference Hessian to precondition DFT's relaxation (72 atoms): 18 s on 4 vCPUs (Intel Xeon).", "VASP, optB86b-vdW relaxation (72 atoms, 2 k-points, 4 steps): 36 min on 32 vCPUs (AMD EPYC).", "VASP, optB86b-vdW single point with band energies (72 atoms, 4 k-points, bands at 48 k-points): 2.8 h on 32 vCPUs (AMD EPYC).", "Together these used 148 vCPU-hours."]}}